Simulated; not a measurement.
{"formula": "Pd6PtGe", "space_group": "Cmmm", "property": "relaxed structure and formation energy", "method": {"name": "r²SCAN", "program": "dft", "known_error": "On alloys and other crystals with few anions or none in our tests, it missed measured formation enthalpies by 0.05 eV per atom and volumes by 1.5% on average. Its competing phases and elements may have used any of our builds. Put on one zero, their energies agreed within 0.13 meV per atom in nine of ten, but about one magnetic run in fifty ended in another state."}, "notes": ["A learned potential took the relaxation's first steps, and DFT finished it. No distortion of lower symmetry was looked for, except any that an order of spins or orbitals brings, so the crystal may be unstable against one.", "The values with spin–orbit coupling rest on a further run, with no atom moved. All the others leave it out.", "The hull is built from a list of measured and predicted phases of these elements, in the same method. Most of those were relaxed by a learned potential and then loosely by DFT, which in a few left the potential's cell as it was.", "In our tests the cohesive energies of 22 transition metals missed by 0.4 eV per atom on average, and a compound carries its elements' errors in proportion.", "The states at the Fermi level are averaged over about 0.1 eV.", "A label such as Pd1 counts that element's sites, in the structure's order.", "The formation energy is relative to fcc Pd (ferromagnetic in r²SCAN, unlike the real metal; the moments lower that metal by about 10 meV per Pd atom), fcc Pt and diamond Ge.", "Our list of phases has no other structure of this formula, so none was compared."], "values": {"formation_energy_eV_per_atom": -0.191, "energy_above_hull_meV_per_atom": 52, "cohesive_energy_eV_per_atom": 4.46, "band_gap_eV": 0.0, "states_at_fermi_level_per_eV_per_atom": 0.87, "unenhanced_sommerfeld_coefficient_mJ_per_K2_per_mol_of_atoms": 2.06, "density_g_per_cm3": 12.58, "volume_Å3_per_atom": 14.95, "magnetic_order": "none", "formation_energy_with_spin_orbit_eV_per_atom": -0.191, "band_gap_with_spin_orbit_eV": 0.0, "states_at_fermi_level_with_spin_orbit_per_eV_per_atom": 0.85, "dimensions_of_bonding": 3, "is_polar": false, "nearest_neighbours_Å": {"Pd–Ge": 2.52, "Pd–Pt": 2.7, "Pd–Pd": 2.71}, "neighbours": {"Pd1": "8 Pd (4 at 2.71 and 4 at 2.87 Å), 2 Pt at 2.75 Å and 2 Ge at 2.75 Å [cuboctahedron]", "Pd2": "2 Ge at 2.52 Å, 8 Pd (2 at 2.76, 2 at 2.79 and 4 at 2.87 Å) and 2 Pt at 2.90 Å", "Pd3": "2 Pt at 2.70 Å, 8 Pd (4 at 2.71, 2 at 2.76 and 2 at 2.79 Å) and 2 Ge at 3.03 Å [cuboctahedron]", "Pt": "12 Pd (4 at 2.70, 4 at 2.75 and 4 at 2.90 Å) [cuboctahedron]", "Ge": "12 Pd (4 at 2.52, 4 at 2.75 and 4 at 3.03 Å) [distorted cuboctahedron]"}, "shortest_distances_of_other_pairs_Å": {"Pt–Ge": 3.66, "Pt–Pt": 3.98, "Ge–Ge": 3.98}, "lowest_mixture_of_other_formulas": [{"formula": "Pd5Ge", "space_group": "C2/m", "share_of_atoms": 0.75, "formation_energy_eV_per_atom": -0.31, "structure_is_from": "the Materials Project"}, {"formula": "PdPt", "space_group": "R-3m", "share_of_atoms": 0.25, "formation_energy_eV_per_atom": -0.04, "structure_is_from": "the Materials Project"}], "energy_above_that_mixture_meV_per_atom": 52}, "structure": {"cell": {"a": 7.318, "b": 8.217, "c": 3.978}, "sites": [["Pd", "4e", 0.25, 0.25, 0], ["Pd", "4h", 0.288, 0, 0.5], ["Pd", "4j", 0, 0.2224, 0.5], ["Pt", "2a", 0, 0, 0], ["Ge", "2b", 0.5, 0, 0]], "relaxed_in": "r²SCAN", "before_relaxation": {"source": "a calculated one from the Alexandria database", "space_group": "Cmmm", "cell": {"a": 7.369, "b": 8.262, "c": 4.036}, "sites": [["Pd", "4e", 0.25, 0.25, 0], ["Pd", "4h", 0.2862, 0, 0.5], ["Pd", "4j", 0, 0.223, 0.5], ["Pt", "2a", 0, 0, 0], ["Ge", "2b", 0.5, 0, 0]]}}, "notes_on_the_results": {"notes": ["No lower state came from starting with parallel or opposed spins."]}, "run_times": {"relaxation_and_ground_state": ["The learned potential PET-MAD, first guess at the structure, which DFT may not use (8 atoms): 20 s on 4 vCPUs (Intel Xeon).", "r²SCAN single point, 15 runs (8 atoms): from 10 s (288 k-points, light settings) to 37 s (288 k-points, spin-polarised, light settings) on 4 vCPUs (AMD EPYC), summing to 4.6 min.", "r²SCAN single point, 4 runs (16 atoms, spin-polarised, light settings): from 10 s (144 k-points) to 17 s (160 k-points) on 16 vCPUs (AMD EPYC), summing to 57 s.", "r²SCAN relaxation, 2 runs (8 atoms): 11 s (300 k-points, 6 steps) and 15 s (792 k-points, 5 steps) on 16 vCPUs (AMD EPYC).", "r²SCAN single point with band energies (8 atoms, 360 k-points, bands at 283 k-points): 8 s on 16 vCPUs (AMD EPYC).", "r²SCAN single point with density of states (8 atoms, 192 k-points, 1,536-point k-mesh for the density of states): 9 s on 16 vCPUs (AMD EPYC).", "r²SCAN+SOC single point with density of states (8 atoms, 192 k-points, 1,536-point k-mesh for the density of states): 25 s on 16 vCPUs (AMD EPYC).", "Together these used 53 vCPU-minutes."]}}